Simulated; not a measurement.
{"property": "migration barrier of a dopant or an impurity", "host": "WS2", "host_structure": "bulk 2H", "guest": "H", "defect": "interstitial H", "charge": -1, "unpaired_electrons": 0, "choice_of_charge": "A rough first look in r²SCAN tried the charges +1 and −1. This one was taken as the lowest of those over part of the gap. It needn't be the stable one at a given Fermi level.", "definition": "The highest point of the lowest path that was found on which the guest can travel without end in at least one direction, counted from the defect's lowest form (a form is a relaxed local minimum), at a fixed charge and spin. As for diffusion in equilibrium, the path needn't pass through that form, though a guest that starts there has to get out of it first. The guest may take a host atom's site while that atom stays beside it (within 3.3 Å for the lowest form, unless the path has a lower one, and about 4.7 Å on the way, or 0.3 Å more in the larger cell). It leaves out the energy to form the defect, and any trapping at others.", "method": "Plane-wave PAW DFT in our DFT code, on the host's measured lattice (Schutte et al., 1987, doi:10.1016/0022-4596(87)90057-0), with the supercell fixed and all atoms free, but for one far atom in each layer, whose two coordinates along the layer were fixed to keep the layers in register. Forms were relaxed from many starts and joined by climbing-image elastic bands, in r²SCAN at 420 eV, in 72 sites with one mean-value k-point. The search then went on from its low forms and hops in 192 sites with one mean-value k-point. In all it took 81 relaxations and 50 bands in r²SCAN. r²SCAN's barrier is from single points on the deciding structures, at 520 eV with 2×2×2 k-points. HSE06's adds to each of those the change from r²SCAN to HSE06 in the 72-site cell, where both relaxed the forms and the bands. HSE06 had no search of its own. The barrier has no spin polarisation. Single points at 420 eV, with the searches' k-points, then tested the lowest form and the highest saddle against r²SCAN's triplet and, if that lay under 2.5 eV above, against a start with opposite spins. Warnings about magnetism can come from those. A charged cell has a uniform background, and no correction, which would nearly cancel in a barrier. There is no zero-point, thermal, spin–orbit or added dispersion term.", "known_errors": "Against measured barriers of interstitials, r²SCAN missed 13 in covalent semiconductors, mostly silicon, by 0.11 eV on average (at worst 0.75 too low); 5 of H, Li and He in TiO₂, SnO₂ and In₂O₃ by 0.42 eV on average (at worst 1.15 too low); and 10 loosely measured ones, most in nitrides, by 0.43 eV on average (at worst 1.15 too low). HSE06 did about as well. None was of a halogen or in HfO₂, ZrO₂ or Al₂O₃, and a measured barrier can include trapping or be along a harder direction. The search can miss a lower form or path. A second one, with other random starts and twice the effort, moved 3 of 97 barriers by over 0.1 eV. VASP, on the same structures, came within 0.02 eV of 18 r²SCAN barriers of closed-shell defects in hosts with a gap, on average, and 0.11 at worst.", "doubts": ["Some of these results are doubtful; see the notes after them."], "migration_barrier_eV": {"r2SCAN": 0.36, "HSE06": 0.5}, "r2SCAN_barrier_is_for_travel": "within the (0 0 1) plane", "directions": {"about": "These are r²SCAN's as relaxed, and those by extent count from form A. Directions and planes are in the conventional cell, and stand for their equivalents, which together may span more dimensions than one path does. All but the lowest had a lighter search, and so are upper bounds.", "r2SCAN_barriers_by_extent_of_travel_eV": {"within the (0 0 1) plane": 0.37, "in all three dimensions": 1.2}}, "path": {"about": "Structures and energies here are r²SCAN's as relaxed, before the final single points, and energies count from form A. A letter stands for all of a form's copies by symmetry, and a hop may be taken either way. Up to five of the lowest forms are listed, with those on the path. Other atoms than those named may lie well off their sites.", "forms": {"A": {"r2SCAN_energy_eV": 0.0, "is": "H between the sites. Nearest to the guest are 1 S at 1.48 Å."}, "B": {"r2SCAN_energy_eV": 0.43, "is": "H between the sites. Nearest to the guest are 3 W at 1.86 to 1.97 Å."}, "C": {"r2SCAN_energy_eV": 0.78, "is": "H between the sites. Nearest to the guest are 1 S at 1.34 Å."}}, "hops": [{"hop": 1, "between": ["A", "A"], "largest_moves": "H by 2.3 Å", "r2SCAN_energies_along_it_eV": [0.0, 0.2, 0.37, 0.29, 0.09, 0.01], "is_the_highest": true}, {"hop": 2, "between": ["A", "A"], "largest_moves": "H by 0.9 Å", "r2SCAN_energies_along_it_eV": [0.0, 0.13, 0.16, 0.13, 0.0]}], "a_sequence_of_hops_that_repeats": [1, 2], "at_the_highest_saddle": "Nearest to the guest are 1 S at 1.58 Å and 1 S at 1.87 Å."}, "r2SCAN_as_relaxed_by_sites_in_the_supercell_eV": {"72": 0.47, "192": 0.37, "72, for the larger cell's form and saddle": 0.47}, "structures": {"about": "The cells are the host's measured ones. The atoms are those within 4.5 Å of the guest, in Å from it, as r²SCAN relaxed them. The saddle needn't lie beside the lowest form.", "space_group": "P6_3/mmc (194)", "conventional_cell_ang": [[3.153, 0.0, 0.0], [-1.577, 2.731, 0.0], [0.0, 0.0, 12.323]], "supercell_ang": [[12.612, 0.0, 0.0], [-6.306, 10.922, 0.0], [0.0, 0.0, 24.646]], "lowest_form": ["H 0.00 0.00 0.00", "S 0.01 -1.16 -0.92", "S -1.57 1.43 -1.08", "S 1.59 1.43 -1.08", "S -1.57 -0.41 1.96", "S 1.59 -0.41 1.96", "S 0.01 2.31 1.95", "W -1.54 -0.40 -2.62", "W 1.56 -0.41 -2.62", "W 0.01 2.33 -2.65", "S -3.15 -1.33 -1.09", "S 3.17 -1.33 -1.09", "S 0.01 -3.14 1.95", "W 0.01 -1.32 3.52", "W -1.57 1.41 3.52", "W 1.58 1.41 3.52", "W 0.00 -3.15 -2.75", "S 0.01 4.16 -1.09", "S -3.15 2.32 1.95", "S 3.16 2.32 1.95", "S 0.01 -1.29 -4.22", "S -1.53 -4.03 -1.12", "S 1.55 -4.03 -1.12"], "highest_saddle": ["H 0.00 0.00 0.00", "S 0.69 -0.40 -1.36", "S -0.83 0.47 1.60", "S -0.85 2.30 -1.42", "S -2.43 -0.43 -1.42", "S 2.30 0.49 1.63", "S 0.72 -2.25 1.63", "W -0.83 0.47 -2.99", "W 0.71 -0.42 3.19", "S 2.31 2.31 -1.42", "S -0.85 -3.16 -1.42", "S 0.72 3.22 1.63", "S -2.43 -2.25 1.63", "W 2.27 0.46 -2.98", "W 0.73 -2.21 -2.99", "W -0.86 2.28 3.19", "W -2.41 -0.41 3.19", "S 3.88 -0.43 -1.41", "S 2.30 -3.16 -1.42", "S -2.43 3.21 1.62", "S -4.01 0.48 1.62", "W 0.73 3.21 -2.98", "W -2.43 -2.25 -2.98"]}, "notes_on_the_results": {"doubts": ["r²SCAN's barrier changed by -0.10 eV from the smaller supercell to the larger, so it may not be converged in the cell's size. The larger has twice as many layers but is only 15% wider, so the guest is hardly more dilute along them."]}, "warnings_in_any_run_including_those_set_aside": {"cutoff_below_recommended": "The cutoff of 420 eV is below the recommended 500 eV.", "neb_end_point": "The first end point has a residual force of 0.0584 eV/Å, so the barrier from this end point is underestimated.", "neb_electronic_states": "The barrier may be based on energies from two different electronic states.", "lost_moment": "An atom or the cell lost its initial magnetic moment.", "gap_may_close": "The band gap may be spurious or overestimated because this calculation uses exact exchange with too few k-points."}, "run_times": ["a first look at one charge, with several r²SCAN relaxations side by side, in our DFT code (73 atoms): 159 s on 16 vCPUs (AMD EPYC).", "a stretch of the search, which is many r²SCAN relaxations and elastic bands, in our DFT code, 3 runs (73 to 193 atoms): 1,355 to 6,751 s each on 16 vCPUs (AMD EPYC).", "r²SCAN single point, in our DFT code, 2 runs (73 atoms): 18 s each on 16 vCPUs (AMD EPYC).", "r²SCAN single point, at the higher cutoff and on the finer mesh, in our DFT code, 2 runs (193 atoms): 231 to 249 s each on 16 vCPUs (AMD EPYC).", "relaxations in r²SCAN and then in HSE06, in our DFT code (73 atoms): 109 s on 16 vCPUs (AMD EPYC).", "elastic bands in r²SCAN and then in HSE06, with their ends' relaxations, in our DFT code (73 atoms): 605 s on 16 vCPUs (AMD EPYC).", "HSE06 single point, in our DFT code (73 atoms): 64 s on 16 vCPUs (AMD EPYC).", "r²SCAN single points that test a closed shell against spin-polarised states, in our DFT code (193 atoms): 510 s on 16 vCPUs (AMD EPYC).", "r²SCAN and HSE06 single points that test a closed shell against spin-polarised states, in our DFT code, 2 runs (73 atoms): 365 to 388 s each on 16 vCPUs (AMD EPYC)."]}